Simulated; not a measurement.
{"formula": "Pb2(SO4)F2", "space_group": "C2/c", "property": "point defect", "of": {"defect": "Pb vacancy"}, "method": {"name": "r²SCAN supercell at one k-point, searched from several starting structures in PBEsol, corrected for its size, and set against HSE06's band edges", "program": "VASP 6.6.1, with our DFT code for the band edges and the permittivity, and pydefect 0.10.1 for the correction"}, "notes": ["Charges from +2 to −2 were calculated, in a supercell of 54 atoms whose images lie 9.6 Å apart. There, at one mean-value k-point, away from Γ, VASP relaxed 46 defect structures with PBEsol, and then, with r²SCAN, the best at each charge that the defect held. A relaxation stops, often at its first step in the second functional, once it is predicted to gain under 4 meV more in the first or 8 meV in the second, and that gain is counted. One that runs out of steps may have up to 50 meV left. The size correction (after Kumagai and Oba) uses a static permittivity of 20 to 40 by axis.", "The band edges are HSE06's, by our DFT code, 5.1 eV apart. Aligned by the mean electrostatic potential, HSE06's valence-band top lies 0.54 eV below r²SCAN's, and its conduction-band bottom 0.25 eV above r²SCAN's, whose gap is 4.26 eV with the supercell's settings. These values leave out spin–orbit coupling, which narrows the ground state's gap by 0.52 eV. Unless it is said below, a deep level stays put while those edges move, so its depth changes by that edge's shift.", "The remaining notes are on the crystal's structure and ground state.", "The gap in r²SCAN is typically 20 to 30% too narrow, by our tests.", "With spin–orbit coupling a gap in r²SCAN is usually too narrow, so it needn't be nearer the real one than the gap without."], "caution": "Some of these results are doubtful; see the notes after them.", "structure": {"cell": {"a": 14.317, "b": 4.434, "c": 8.643, "beta": 107.91}, "sites": [["Pb", "8f", 0.155, -0.0118, 0.0765], ["S", "4e", 0, 0.5463, 0.25], ["O", "8f", -0.0054, 0.2562, 0.6077], ["O", "8f", 0.0899, 0.3609, 0.2874], ["F", "8f", 0.2471, 0.4677, 0.1209]], "relaxed_in": "r²SCAN", "starting_structure": "a measured one from the Crystallography Open Database"}, "values": {"stable_charges": null, "transition_levels": null, "formation_energy_with_fermi_level_at_valence_band_top_eV": null, "formation_energy_with_fermi_level_in_mid_gap_eV": null}, "ground_state": {"method": "r²SCAN", "program": "our DFT code", "energy_above_hull_meV_per_atom": 0, "magnetic_order": "none"}, "notes_on_the_results": {"notes": ["The defect's levels aren't settled, since at a charge of +2 the whole cell rearranged. Started from the same rearrangement, the perfect supercell gains nothing that matters in PBEsol, so the rearrangement is the defect's own, and reaches too far for this cell.", "The study goes on without counting those runs of the defect, so none of the numbers below is settled. As the Fermi level rises through the gap, the defect's charge goes from 0 to −1, then −2. (0/−1) isn't settled: at a charge of 0, a further hole may well be held like the one before it, but this method can't show by how much. (−1/−2) lies 0.99 eV above the valence-band top and 4.07 eV below the conduction-band bottom: its hole traps itself on a pair of O that were 2.41 Å apart. That comes from the closed shell's own orbital, counted from the band edge, which avoids the self-interaction that spreads such a carrier. This level moves with that edge, so HSE06's shift is no part of its depth. It isn't known whether the defect can turn positive.", "At a charge of −2, its 4 nearest F (at first 2.47 to 2.63 Å away) move about 0.2 Å outwards, and its 4 nearest O (at first 2.54 to 2.84 Å away) move by up to 0.3 Å outwards. At a charge of −1 the defect has the trapped hole. It is shared by two O, which close from 2.41 to 2.22 Å and hold 61% and 30% of its orbital.", "Formation energy, not settled: −1.62 eV with the Fermi level in mid-gap (2.43 eV or less at the valence-band top and −6.67 eV at the conduction-band bottom), under the conditions of growth that favour the defect most, with a chemical potential, counted from the element at 0 K, of −3.41 eV for Pb, in equilibrium with O₂ gas at 1000 K and 1 bar, solid PbF₂ from the Materials Project and solid PbS₂O₆F₂ from Alexandria. Under the conditions that favour it least, it costs 2.84 eV more. Where the energy is below zero, the defect would form until it had moved the Fermi level.", "At a charge of −1 the defect can capture an electron from the conduction-band bottom, which frees 4.07 eV. Its luminescence isn't settled, since its levels aren't, so these numbers are only for information. The atoms then move, by 6.4 amu^½ Å in mass-weighted distance, and give 1.55 eV to phonons, so the emission peaks at 2.52 eV. Of that relaxation, 0.49 eV is the correction for the cell's size, mostly for the ions' polarisation beyond it. The motion and its forces are only those within the cell. By the forces that set off that motion, the phonons' mean energy is 77 meV, and so the Huang–Rhys factor is 20. That makes the band 0.81 eV wide at half its height in the cold, and 0.86 eV at 300 K. The two states' parabolas cross 1.0 eV up, which is the classical barrier to capture without light. Any error in HSE06's gap passes into these energies.", "At a charge of +2 at least one starting structure didn't settle, or rearranged the whole cell, and is left out. At a charge of 0 or above, the vacancy's holes can bond the anions around it in many ways. So further starting structures brought those anions together, or moved one towards the empty site. The most promising new structures, if any, were also relaxed in r²SCAN, and count where it finds them clearly lower. A still lower one isn't ruled out.", "These further numbers aren't settled. A state at a charge of +2 isn't counted, since the whole cell rearranged. A state at a charge of 0 isn't counted, since this method can't put a further, loosely held hole on the same footing as the trapped first one. If they are counted, then by r²SCAN's own states, at +2, 0 and −2, without the trapped one, (+2/0) lies 0.49 eV above the valence-band top, and (0/−2) lies 0.57 eV above the valence-band top."], "on_the_method": {"known_error": "This sort of defect wasn't checked systematically, but donors' levels deeper than 0.1 eV were 0.4 eV from measured ones on average, and anion vacancies' 0.6 eV; formation energies were 0.5 eV off for Schottky and Frenkel pairs, nearly all in halides, and a like calculation of neutral oxygen vacancies was 0.8 eV off."}}, "run_times": {"this_property": ["Our DFT code, r²SCAN single point (18 atoms, 36 k-points): 10 s on 4 vCPUs (AMD EPYC).", "Our DFT code, r²SCAN single point (18 atoms, 144 k-points): 8 s on 16 vCPUs (AMD EPYC).", "Our DFT code, HSE06 single point with band energies (18 atoms, 30 k-points, bands at 3 k-points): 94 s on 16 vCPUs (AMD EPYC).", "Our DFT code, r²SCAN single point with band energies (18 atoms, 80 k-points, bands at 4 k-points): 16 s on 4 vCPUs (AMD EPYC).", "Our DFT code, r²SCAN DFPT Γ-point phonons, permittivity and Born charges with their ground state (18 atoms, 36 k-points, further k-points of its own for the field's response): 27 s on 16 vCPUs (AMD EPYC).", "pydefect, finite-size charge corrections, 36 runs: 2 to 5 s each on 4 vCPUs, summing to 88 s.", "Its runs, timed or not, include those on the perfect crystal, and any on an element, but not those behind its hull of competing phases."]}}